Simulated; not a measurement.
{"formula": "Ag3PoF7", "space_group": "Cm", "property": "Bader charges", "method": {"name": "r²SCAN, with Bader's analysis of the density", "program": "our DFT code", "known_error": "In our tests on over 100 crystals, our DFT code's and VASP's mean charges of an element differed by 0.01 e in the median, and by about 0.3 e at most, in perchlorates, where our DFT code's match a calculation with all the electrons."}, "notes": ["A Bader charge is not an oxidation state: in a salt it's usually smaller, and in an alloy it also counts how the atoms share the space.", "Our own script averages the atoms' charges, and gives any maximum of the density on a bond between two like atoms of a non-metal or metalloid to those atoms.", "The values leave out spin–orbit coupling.", "The remaining notes are on the crystal's structure and ground state.", "Nearly all the compounds of Po from which the hull is built are copies of like elements' compounds, so a missing competing phase is likelier than usual.", "Without spin–orbit coupling, the gap in r²SCAN of a compound of Pb, Bi or Po can be far wider than the real one, as it is in PbTe and Bi₂Te₃.", "With spin–orbit coupling a gap in r²SCAN is usually too narrow, so it needn't be nearer the real one than the gap without."], "caution": "The crystal's structure or ground state is in some doubt; see the notes after the results.", "structure": {"cell": {"a": 7.769, "b": 7.873, "c": 6.412, "beta": 119.89}, "sites": [["Ag", "2a", 0, 0, 0], ["Ag", "4b", -0.0246, 0.2131, 0.3699], ["Po", "2a", 0.4283, 0, 0.871], ["F", "2a", 0.0941, 0, 0.6894], ["F", "2a", 0.3548, 0, 0.1741], ["F", "2a", 0.6621, 0, 0.7876], ["F", "4b", 0.1233, 0.3017, 0.1154], ["F", "4b", 0.3324, 0.204, 0.6157]], "relaxed_in": "r²SCAN", "starting_structure": "a guess, made by putting other elements into another crystal's structure, with its cell estimated from like compounds, by learned potentials and a fit to DFT's volumes"}, "values": {"mean_charges_e": {"Ag": 0.79, "Po": 2.79, "F": -0.74}, "mean_basin_volumes_Å3": {"Ag": 19.1, "Po": 14.5, "F": 13.9}}, "ground_state": {"method": "r²SCAN", "program": "our DFT code", "energy_above_hull_meV_per_atom": 0, "magnetic_order": "none"}, "notes_on_the_results": {"notes": ["The remaining notes are on the crystal's structure and ground state.", "The crystal's relaxation moved far from the starting structure."]}, "run_times": {"this_property": ["Our DFT code, r²SCAN single point with Bader charges (11 atoms, 245 k-points): 53 s on 4 vCPUs (Intel Xeon)."]}}